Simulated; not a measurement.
{"property": "hyperfine couplings of a paramagnetic defect, as ESR and ENDOR would see them", "host": "β-Si₃N₄", "formula": "Si3N4", "defect": "Ge on a site of Si next to O on a site of N", "symbol": "Ge_Si–O_N", "charge": 0, "spin_S": "1/2", "lies_on": "site 1 of N's 2 kinds (3 Si at a mean 1.73 Å in the crystal)", "method": "Every coupling is calculated by DFT, and not measured, in the plane-wave PAW program VASP 6.6.1 (a patched build), with the tensors as in Szász, Hornos, Marsman and Gali (Phys. Rev. B 88, 075202). Each is under its method's name: the screened hybrid HSE06; DD-PBE0, an unscreened hybrid with a share of 1/ε∞ = 0.248 of exact exchange (with ε∞ from r²SCAN in our DFT code); the meta-GGA r²SCAN; or the GGA PBEsol. With less exact exchange a trapped carrier tends to spread further. The cell has 168 sites, on r²SCAN's lattice from our DFT code, with the Γ point alone, a cutoff of 400 eV and the PAW files Ge_d_GW, N, O and Si_GW. The starting structure and the spin came from an earlier search over sites, shapes and spins, in r²SCAN and HSE06 in our DFT code. HSE06 relaxed it at that spin, aiming at forces under 0.05 eV/Å. Each method was then made self-consistent at that one structure and spin, from HSE06's orbitals. The contact term includes VASP's perturbative term for the core's polarisation at N and O, which VASP finds with a GGA's potential in every method. It leaves out the frozen core's polarisation at Ge and Si. The calculation is scalar-relativistic, with no spin–orbit coupling, and so has no g shift and no orbital term. It has no vibrations either. Nuclear spins, moments and abundances are from EasySpin's table, after Stone (IAEA INDC(NDS)-0658 and 0650).", "lab_check": "For nuclei other than transition-metal guests' own, the method passed its check against 73 measured couplings of 45 centres: HSE06's median error in a coupling's size was 7%, with 65 within 30%. DD-PBE0's was 7%, r²SCAN's 10% and PBEsol's 19%. HSE06's median error in 16 measured quadrupole couplings' sizes was 8%, and 58 of 71 centres had the point group of their source's model. Signs weren't checked, and many of the measured values were read from abstracts or from others' tables. Another 8 measured centres have no finished calculation.", "known_error": "In tests in HSE06 on a few centres, the largest coupling of the atom with the most spin changed by up to 7% in a cell twice as large (5 centres, in SiC, AlN, Si₃N₄ and HfO₂), by up to 3% with a higher cutoff and finer grids (9 centres), and by under 1% when relaxed further (10). In the first two of those tests, weaker couplings changed by up to 11% and 6%. All of those were at the Γ point. For five more centres in smaller cells of InGaZnO₄, In₂O₃ and ZnO, three of them at a mean-value point, the higher cutoff and finer grids changed none by over 4%. In narrower gaps the spin reaches further, and the errors are larger: for Se⁺ in Si, in PBEsol, 512 sites on a mesh changed the nearest Si's coupling by about 20%, and a weaker one by over a factor of two. Each PAW file was tested on a few small radicals or free ions, against all-electron X2C in PySCF in the same functional, with the coupling's operator by our own code. Each isotope below has VASP's error in a for the worst test with s-like spin, and for the worst with pure p or d spin, whose a comes from polarisation alone, where there was such a test. Those errors are percentages of the all-electron HSE06 value, and a positive one lies on the side away from zero. With p or d spin, much of r²SCAN's and PBEsol's difference from HSE06 in a is this error in the core's treatment, so b and the atoms' spins compare the functionals more fairly. The field gradients weren't tested in that way. Quadrupole couplings of B, Zn, Ga, Ge and In may be somewhat off. Searching 61 defects again, with three times the random moves, found a lower state at 7 of their 183 stable charges (4%).", "definitions": "Couplings are for H = S·A·I, with the state's whole spin S, and include the sign of the isotope's magnetic moment. The isotropic part a is the contact term. The axial part b is half of the dipolar principal value of largest size, so an axial tensor has a + 2b along its axis and a − b across it. At g = 2, 28.0 MHz splits a line by 1 mT. Vzz is the electric field gradient's principal value of largest size, and η is |Vxx − Vyy|/|Vzz|. In the methods other than HSE06, b and Vzz are from the principal values whose axes lie nearest to HSE06's. An atom's spin is the net spin, in electrons, of all the space that is nearer to it than to any other atom, so a vacancy's is shared among its neighbours. The parts by angular momentum are those within its PAW sphere, which misses much of a diffuse orbital and can take in some of a neighbour's. Places are in Å from the defect's middle. They and the axes are in the Cartesian frame of the primitive cell below. A small v is a vacancy.", "notes": ["In the search this charge was never the lowest, at any Fermi level in the gap, so it would be seen only out of equilibrium, as after light or irradiation."], "structure_in_HSE06": {"in_words": "One O lies on a 3-fold site of N, with 2 Si at 1.64 Å. One Ge lies between the sites, with 3 N at 1.84 to 1.86 Å. A 4-fold site of Si is empty, 1.93 Å from the O and 1.28 Å from the Ge. Those two atoms are 3.21 Å apart.", "atoms_as_element_x_y_z_spin": ["O -1.40 0.99 0.00 0.00", "Ge 1.26 -0.81 0.00 0.53", "Si -1.05 2.59 0.00 0.00", "Si -2.84 0.20 0.00 0.00", "N 1.59 0.99 0.00 0.13", "N 0.26 -1.23 -1.51 0.08", "N 0.26 -1.23 1.51 0.08"]}, "spin_on_all_atoms_by_element": {"HSE06": {"Ge": 0.53, "N": 0.44, "O": 0.0, "Si": 0.03}, "DD-PBE0": {"Ge": 0.53, "N": 0.45, "O": 0.0, "Si": 0.03}, "r²SCAN": {"Ge": 0.51, "N": 0.46, "O": 0.0, "Si": 0.03}, "PBEsol": {"Ge": 0.48, "N": 0.47, "O": 0.0, "Si": 0.04}}, "isotopes": {"⁷³Ge": {"I": "9/2", "γ/2π_MHz/T": -1.49, "Q_barn": -0.19, "natural_abundance_percent": 7.73, "tests_on_radicals": {"with s-like spin": {"all_electron_a_in_HSE06_MHz": -209, "VASP's_error_percent": {"HSE06": -3, "r²SCAN": -4, "PBEsol": 0}}, "with pure p spin": {"all_electron_a_in_HSE06_MHz": -60.2, "VASP's_error_percent": {"HSE06": -12, "r²SCAN": -18, "PBEsol": 1}}, "VASP's_error_in_b_in_HSE06_percent": -1}}, "¹⁷O": {"I": "5/2", "γ/2π_MHz/T": -5.774, "Q_barn": -0.0256, "natural_abundance_percent": 0.038, "tests_on_radicals": {"with s-like spin": {"all_electron_a_in_HSE06_MHz": -275, "VASP's_error_percent": {"HSE06": 3, "r²SCAN": 15, "PBEsol": 6}}, "with pure p spin": {"all_electron_a_in_HSE06_MHz": -58.8, "VASP's_error_percent": {"HSE06": 5, "r²SCAN": 69, "PBEsol": 19}}, "VASP's_error_in_b_in_HSE06_percent": 2}}, "¹⁴N": {"I": "1", "γ/2π_MHz/T": 3.078, "Q_barn": 0.02044, "natural_abundance_percent": 99.632, "tests_on_radicals": {"with s-like spin": {"all_electron_a_in_HSE06_MHz": 127, "VASP's_error_percent": {"HSE06": 2, "r²SCAN": 13, "PBEsol": 5}}, "with pure p spin": {"all_electron_a_in_HSE06_MHz": 26.2, "VASP's_error_percent": {"HSE06": 6, "r²SCAN": 67, "PBEsol": 22}}, "VASP's_error_in_b_in_HSE06_percent": 3}}, "²⁹Si": {"I": "1/2", "γ/2π_MHz/T": -8.465, "natural_abundance_percent": 4.6832, "tests_on_radicals": {"with s-like spin": {"all_electron_a_in_HSE06_MHz": -416, "VASP's_error_percent": {"HSE06": 1, "r²SCAN": -5, "PBEsol": 2}}, "with pure p spin": {"all_electron_a_in_HSE06_MHz": -145, "VASP's_error_percent": {"HSE06": 3, "r²SCAN": -15, "PBEsol": 8}}, "VASP's_error_in_b_in_HSE06_percent": -1}}}, "about_the_shells": "No symmetry was imposed on the runs. The approximate point group has those of the crystal's operations that keep the nearby atoms within 0.07 Å (0.2 Å in a flexible network, if its bonds match), and the main spins and their couplings within 15%, in HSE06 or on a mesh if one was run. Spins and tensors are averaged over it, since the supercell and its k-point often have less symmetry than the defect. Where they split like nuclei by more than that, the group found is too low. A shell is the nuclei of one element that lie about as far from the defect's middle and whose principal values match within about 5% of the largest, by symmetry or by chance. Its values are their mean, and its place, neighbours and axis are those of one of them. Only the defect's own atoms, those with the most spin and the most strongly coupled are given, and none that lies nearly as close to the defect's image in the next cell. The values are for one frozen structure, whose spin can be gathered on fewer atoms than ESR finds. A real centre that hops or tunnels between like distortions shows their average, and one on another of the host's sites may differ.", "approximate_point_group": "Cs", "shells": [{"nucleus": "⁷³Ge", "count": 1, "role": "the defect's own and the one with the most spin in HSE06", "place_Å": "1.26 -0.81 0.00", "neighbours": "3 N at 1.84 to 1.86 Å", "spin_on_each_atom": {"HSE06": 0.529, "DD-PBE0": 0.527, "r²SCAN": 0.513, "PBEsol": 0.483}, "spin_in_its_sphere_in_HSE06": {"s": 0.145, "p": 0.191, "d": 0.009}, "isotropic_a_MHz": {"HSE06": -512, "DD-PBE0": -511, "r²SCAN": -508, "PBEsol": -495}, "axial_b_MHz": {"HSE06": -22.5, "DD-PBE0": -22.5, "r²SCAN": -21.8, "PBEsol": -19.4}, "principal_values_in_HSE06_MHz": [-557, -489, -489], "axis_of_b_in_HSE06": "0.85 -0.52 0.00", "quadrupole_coupling_eQVzz/h_MHz": {"HSE06": 6.53, "DD-PBE0": 6.47, "r²SCAN": 8.18, "PBEsol": 4.46}, "η_in_HSE06": 0.32}, {"nucleus": "¹⁷O", "count": 1, "role": "the defect's own", "place_Å": "-1.40 0.99 0.00", "from_the_nearest_atom_with_the_most_spin_Å": 3.21, "neighbours": "2 Si at 1.64 Å", "spin_on_each_atom": {"HSE06": 0.0, "DD-PBE0": 0.0, "r²SCAN": 0.0, "PBEsol": 0.0}, "isotropic_a_MHz": {"HSE06": 0.33, "DD-PBE0": 0.33, "r²SCAN": 0.42, "PBEsol": 0.28}, "core's_part_of_a_in_HSE06_MHz": -0.01, "axial_b_MHz": {"HSE06": -0.13, "DD-PBE0": -0.13, "r²SCAN": -0.13, "PBEsol": -0.12}, "principal_values_in_HSE06_MHz": [0.47, 0.44, 0.07], "axis_of_b_in_HSE06": "0.86 -0.50 0.00", "quadrupole_coupling_eQVzz/h_MHz": {"HSE06": -5.66, "DD-PBE0": -5.65, "r²SCAN": -5.5, "PBEsol": -5.33}, "η_in_HSE06": 0.21}, {"nucleus": "¹⁴N", "count": 1, "place_Å": "1.59 0.99 0.00", "from_the_nearest_atom_with_the_most_spin_Å": 1.84, "neighbours": "2 Si at 1.72 Å and 1 Ge at 1.84 Å", "spin_on_each_atom": {"HSE06": 0.134, "DD-PBE0": 0.134, "r²SCAN": 0.139, "PBEsol": 0.136}, "spin_in_its_sphere_in_HSE06": {"s": 0.006, "p": 0.094}, "isotropic_a_MHz": {"HSE06": 12.4, "DD-PBE0": 12.4, "r²SCAN": 16.0, "PBEsol": 11.2}, "core's_part_of_a_in_HSE06_MHz": -7.49, "axial_b_MHz": {"HSE06": 7.73, "DD-PBE0": 7.76, "r²SCAN": 8.16, "PBEsol": 7.52}, "principal_values_in_HSE06_MHz": [27.9, 4.71, 4.7], "axis_of_b_in_HSE06": "-0.35 0.94 0.00", "quadrupole_coupling_eQVzz/h_MHz": {"HSE06": -1.97, "DD-PBE0": -1.98, "r²SCAN": -1.92, "PBEsol": -1.81}, "η_in_HSE06": 0.26}, {"nucleus": "¹⁴N", "count": 2, "place_Å": "0.26 -1.23 1.51", "from_the_nearest_atom_with_the_most_spin_Å": 1.86, "neighbours": "2 Si at 1.72 Å and 1 Ge at 1.86 Å", "spin_on_each_atom": {"HSE06": 0.08, "DD-PBE0": 0.08, "r²SCAN": 0.082, "PBEsol": 0.083}, "spin_in_its_sphere_in_HSE06": {"s": 0.005, "p": 0.052}, "isotropic_a_MHz": {"HSE06": 13.7, "DD-PBE0": 13.7, "r²SCAN": 15.8, "PBEsol": 13.3}, "core's_part_of_a_in_HSE06_MHz": -3.93, "axial_b_MHz": {"HSE06": 4.35, "DD-PBE0": 4.38, "r²SCAN": 4.61, "PBEsol": 4.3}, "principal_values_in_HSE06_MHz": [22.4, 9.4, 9.25], "axis_of_b_in_HSE06": "0.92 0.09 -0.37", "quadrupole_coupling_eQVzz/h_MHz": {"HSE06": -2.46, "DD-PBE0": -2.47, "r²SCAN": -2.38, "PBEsol": -2.28}, "η_in_HSE06": 0.58}, {"nucleus": "¹⁴N", "count": 1, "place_Å": "1.15 -3.36 0.00", "from_the_nearest_atom_with_the_most_spin_Å": 2.55, "neighbours": "3 Si at 1.75 to 1.76 Å", "spin_on_each_atom": {"HSE06": 0.068, "DD-PBE0": 0.068, "r²SCAN": 0.07, "PBEsol": 0.071}, "spin_in_its_sphere_in_HSE06": {"s": 0.003, "p": 0.041}, "isotropic_a_MHz": {"HSE06": 6.84, "DD-PBE0": 6.8, "r²SCAN": 8.61, "PBEsol": 5.05}, "core's_part_of_a_in_HSE06_MHz": -3.26, "axial_b_MHz": {"HSE06": 3.47, "DD-PBE0": 3.48, "r²SCAN": 3.74, "PBEsol": 3.48}, "principal_values_in_HSE06_MHz": [13.8, 3.37, 3.37], "axis_of_b_in_HSE06": "0.45 0.89 0.00", "quadrupole_coupling_eQVzz/h_MHz": {"HSE06": -1.94, "DD-PBE0": -1.94, "r²SCAN": -1.89, "PBEsol": -1.76}, "η_in_HSE06": 0.26}, {"nucleus": "²⁹Si", "count": 2, "place_Å": "2.38 1.42 1.47", "from_the_nearest_atom_with_the_most_spin_Å": 2.9, "neighbours": "4 N at 1.71 to 1.74 Å", "spin_on_each_atom": {"HSE06": 0.001, "DD-PBE0": 0.001, "r²SCAN": 0.001, "PBEsol": 0.002}, "spin_in_its_sphere_in_HSE06": {"s": -0.001, "d": 0.001}, "isotropic_a_MHz": {"HSE06": 4.64, "DD-PBE0": 4.62, "r²SCAN": 4.78, "PBEsol": 4.17}, "axial_b_MHz": {"HSE06": -0.44, "DD-PBE0": -0.43, "r²SCAN": -0.47, "PBEsol": -0.44}, "principal_values_in_HSE06_MHz": [5.29, 4.86, 3.77], "axis_of_b_in_HSE06": "-0.40 0.87 0.28"}, {"nucleus": "²⁹Si", "count": 2, "place_Å": "0.32 -2.95 -1.50", "from_the_nearest_atom_with_the_most_spin_Å": 2.78, "neighbours": "4 N at 1.71 to 1.76 Å", "spin_on_each_atom": {"HSE06": 0.002, "DD-PBE0": 0.002, "r²SCAN": 0.002, "PBEsol": 0.004}, "spin_in_its_sphere_in_HSE06": {"d": 0.001}, "isotropic_a_MHz": {"HSE06": -0.89, "DD-PBE0": -0.89, "r²SCAN": -0.87, "PBEsol": -1.69}, "axial_b_MHz": {"HSE06": -1.1, "DD-PBE0": -1.1, "r²SCAN": -1.15, "PBEsol": -1.12}, "principal_values_in_HSE06_MHz": [-3.09, 0.34, 0.09], "axis_of_b_in_HSE06": "0.61 0.58 0.53"}, {"nucleus": "¹⁴N", "count": 1, "place_Å": "4.95 -1.53 0.00", "from_the_nearest_atom_with_the_most_spin_Å": 3.76, "neighbours": "3 Si at 1.74 Å", "spin_on_each_atom": {"HSE06": 0.021, "DD-PBE0": 0.021, "r²SCAN": 0.021, "PBEsol": 0.021}, "spin_in_its_sphere_in_HSE06": {"s": 0.001, "p": 0.007}, "isotropic_a_MHz": {"HSE06": 1.35, "DD-PBE0": 1.34, "r²SCAN": 1.67, "PBEsol": 1.17}, "core's_part_of_a_in_HSE06_MHz": -0.57, "axial_b_MHz": {"HSE06": 0.7, "DD-PBE0": 0.71, "r²SCAN": 0.81, "PBEsol": 0.69}, "principal_values_in_HSE06_MHz": [2.75, 0.66, 0.64], "axis_of_b_in_HSE06": "1.00 -0.02 0.00", "quadrupole_coupling_eQVzz/h_MHz": {"HSE06": -2.39, "DD-PBE0": -2.39, "r²SCAN": -2.33, "PBEsol": -2.22}, "η_in_HSE06": 0.06}], "agreement_between_methods": {"about": "Each is against HSE06. The overlap is 1 − Σ|s − s′|/Σ(|s| + |s′|) over all atoms, and is 1 where their spins are the same. The counts and the mean are over the shells above that have a principal value of 5 MHz or more in HSE06, and the mean is of the changes' sizes, in the principal value whose axis lies nearest to that of HSE06's largest. DD-PBE0 has nearly HSE06's share of exact exchange in this host, so their agreement is little test.", "DD-PBE0": {"overlap_of_the_atoms'_spins": 1.0, "shells_with_the_same_sign_of_a": "5 of 5", "same_strongest_shell": true, "mean_change_in_the_largest_principal_value_percent": 0}, "r²SCAN": {"overlap_of_the_atoms'_spins": 0.98, "shells_with_the_same_sign_of_a": "5 of 5", "same_strongest_shell": true, "mean_change_in_the_largest_principal_value_percent": 10}, "PBEsol": {"overlap_of_the_atoms'_spins": 0.95, "shells_with_the_same_sign_of_a": "5 of 5", "same_strongest_shell": true, "mean_change_in_the_largest_principal_value_percent": 6}}, "host_crystal": {"space_group": "P6_3/m", "primitive_cell_Å": ["0.0000 0.0000 -2.9061", "3.8027 -6.5865 0.0000", "-7.6055 0.0000 0.0000"], "supercell_matrix": [[0, 2, 1], [0, 1, -1], [-4, -1, 0]], "nearest_image_Å": 13.2}, "run_times": ["a rough start in PBEsol or PBEsol+U, an HSE06 relaxation, and the couplings in HSE06 and then in the three other methods, in VASP (168 atoms): 3,271 s on 16 vCPUs (AMD EPYC)."]}